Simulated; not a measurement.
{"formula": "SbAsP2", "space_group": "Cm", "property": "band gap", "method": {"name": "HSE06, without phonons or spin–orbit coupling, but for the values that name the coupling", "program": "dft"}, "notes": ["HSE06's band edges were sought on its k-mesh, at points where the ground state's bands lie at or near their edges, and where its own levels pointed to a narrower gap. So a place that symmetry doesn't fix is usually taken from those bands, and is only rough.", "The change that spin–orbit coupling makes to the gap is from HSE06 made self-consistent with it.", "Coordinates of k are in the reciprocal axes of the conventional cell."], "structure": {"cell": {"a": 11.224, "b": 3.666, "c": 4.533, "beta": 91.51}, "sites": [["Sb", "2a", 0, 0, 0], ["As", "2a", 0.2317, 0, 0.1912], ["P", "2a", 0.5307, 0, 0.6198], ["P", "2a", 0.7229, 0, 0.5332]], "relaxed_in": "r²SCAN+rVV10", "starting_structure": "a calculated one from the Alexandria database"}, "values": {"band_gap_eV": 0.41, "gap_type": "indirect", "valence_top_at": "near k = (0.33, 0, −0.35)", "conduction_bottom_at": "near k = (1, 0.07, 0)", "least_direct_gap_eV": 0.49, "least_direct_gap_at": "zone-boundary point k = (1, 0, 0)", "band_gap_with_spin_orbit_eV": 0.41, "least_direct_gap_with_spin_orbit_eV": 0.48}, "ground_state": {"method": "r²SCAN+rVV10", "program": "dft", "energy_above_hull_meV_per_atom": 69, "band_gap_eV": 0.16, "band_gap_with_spin_orbit_eV": 0.15, "magnetic_order": "none"}, "notes_on_the_results": {"notes": ["The coupling changes the ground state's gap by at most a third, and on average narrows its direct gaps by under a third of the least one, so the bands are taken not to be inverted by it."], "on_the_method": {"known_error": "In our tests on 27 semiconductors to which it gave under 1 eV, HSE06 missed the measured gap by 0.2 eV on average."}}, "run_times": {"this_property": ["HSE06 single point with band energies, 4 runs (4 atoms, 162 k-points): from 18 s (bands at 5 k-points) to 25 s (bands at 13 k-points) on 16 vCPUs (AMD EPYC), summing to 84 s.", "HSE06+SOC single point with band energies, 5 runs (4 atoms, 162 k-points): from 1.9 min (bands at 4 k-points) to 2.9 min (bands at 6 k-points) on 16 vCPUs (AMD EPYC), summing to 11 min.", "Together these used 3.4 vCPU-hours."]}}